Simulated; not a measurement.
{"formula": "TiVCAs", "space_group": "P6_3mc", "property": "relaxed structure and formation energy", "method": {"name": "r²SCAN", "program": "dft", "known_error": "On compounds other than oxides and halides in our tests, it missed measured formation enthalpies by 0.06 eV per atom and volumes by 1.6% on average. Its competing phases and elements may have used any of our builds. Put on one zero, their energies agreed within 0.13 meV per atom in nine of ten, but about one magnetic run in fifty ended in another state."}, "notes": ["A learned potential took the relaxation's first steps, and DFT finished it. No distortion of lower symmetry was looked for, except any that an order of spins or orbitals brings, so the crystal may be unstable against one.", "The hull is built from a list of measured and predicted phases of these elements, in the same method. Most of those were relaxed by a learned potential and then loosely by DFT, which in a few left the potential's cell as it was.", "In our tests the cohesive energies of 22 transition metals missed by 0.4 eV per atom on average, and a compound carries its elements' errors in proportion.", "The states at the Fermi level are averaged over about 0.1 eV.", "The formation energy is relative to ω-Ti (lower in r²SCAN than its usual form), bcc V, graphite and black As (not its usual form).", "Our list of phases has no other structure of this formula, so none was compared."], "structure": {"cell": {"a": 3.156, "c": 11.558}, "sites": [["Ti", "2b", "1/3", "2/3", 0], ["V", "2b", "1/3", "2/3", 0.3134], ["C", "2a", 0, 0, 0.4031], ["As", "2b", "1/3", "2/3", 0.6642]], "relaxed_in": "r²SCAN", "before_relaxation": {"source": "a calculated one from the Open Quantum Materials Database", "space_group": "P6_3mc", "cell": {"a": 3.153, "c": 11.663}, "sites": [["Ti", "2b", "1/3", "2/3", 0], ["V", "2b", "1/3", "2/3", 0.3149], ["C", "2a", 0, 0, 0.403], ["As", "2b", "1/3", "2/3", 0.6646]]}}, "values": {"formation_energy_eV_per_atom": -0.841, "energy_above_hull_meV_per_atom": 0, "cohesive_energy_eV_per_atom": 5.8, "band_gap_eV": 0.0, "states_at_fermi_level_per_eV_per_atom": 0.2, "unenhanced_sommerfeld_coefficient_mJ_per_K2_per_mol_of_atoms": 0.48, "density_g_per_cm3": 6.19, "volume_Å3_per_atom": 12.46, "magnetic_order": "none", "dimensions_of_bonding": 3, "is_polar": true, "nearest_neighbours_Å": {"V–C": 2.1, "Ti–C": 2.14, "V–As": 2.51}, "neighbours": {"Ti": "3 C at 2.14 Å, 3 As at 2.63 Å, 3 V at 2.82 Å and 6 Ti at 3.16 Å [TiC₃As₃ octahedron, angles 74 to 95°]", "V": "3 C at 2.10 Å, 3 As at 2.51 Å, 3 Ti at 2.82 Å and 6 V at 3.16 Å [VC₃As₃ octahedron, angles 78 to 98°]", "C": "3 V at 2.10 Å and 3 Ti at 2.14 Å", "As": "3 V at 2.51 Å and 3 Ti at 2.63 Å"}, "lowest_mixture_of_other_formulas": [{"formula": "TiAs", "space_group": "P6_3/mmc", "share_of_atoms": 0.5, "formation_energy_eV_per_atom": -1.06, "structure_is_from": "the Materials Project"}, {"formula": "V6C5", "space_group": "P3_112", "share_of_atoms": 0.458, "formation_energy_eV_per_atom": -0.662, "structure_is_from": "the Materials Project"}, {"formula": "C", "share_of_atoms": 0.042}], "energy_above_that_mixture_meV_per_atom": -7}, "notes_on_the_results": {"notes": ["Through its 3 C and 3 As, Ti shares a face with 1 V, edges with 6 Ti and 3 V, and corners with 9 V. Through its 3 C and 3 As, V shares a face with 1 Ti, edges with 3 Ti and 6 V, and corners with 9 Ti.", "No lower state came from starting with parallel or opposed spins.", "Its electrons could fill whole bands, but these overlap the next by at least 0.73 eV."]}, "run_times": {"relaxation_and_ground_state": ["The learned potential PET-OMat, first guess at the structure, which DFT may not use (8 atoms): 15 s on 4 vCPUs (AMD EPYC).", "r²SCAN single point, 9 runs (8 atoms): from 10 s (363 k-points, light settings) to 19 s (1,280 k-points) on 4 vCPUs (AMD EPYC), summing to 2.0 min.", "r²SCAN single point, 3 runs (16 atoms, spin-polarised, light settings): from 15 s (242 k-points) to 21 s (216 k-points) on 16 vCPUs (AMD EPYC), summing to 55 s.", "r²SCAN relaxation (8 atoms, 576 k-points, 6 steps): 18 s on 4 vCPUs (AMD EPYC).", "r²SCAN single point with band energies (8 atoms, 588 k-points, bands at 204 k-points): 21 s on 4 vCPUs (AMD EPYC).", "Together these used 26 vCPU-minutes."]}}